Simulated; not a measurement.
{"formula": "Lu2FeS4", "space_group": "Fd-3m", "property": "dielectric response", "method": {"name": "r²SCAN finite displacements for the vibrations and the Born charges, by forces and Berry phases, and HSE06 perturbation theory for the electronic permittivity, at 0 K, in its magnetic order and averaged over that order's domains", "program": "dft", "known_error": "In our tests of this method on magnetic insulators in which HSE06 gave a value, most of them with a U, the electronic permittivity was typically 5% from the measured one (12 crystals, whose mean errors reached 10%), and the static one typically 7% (15, many measured at room temperature, whose mean errors reached 21%)."}, "notes": ["Perturbation theory here doesn't take r²SCAN with spin, so the electronic permittivity is HSE06's, on the same structure.", "The indices and the reflectance, at normal incidence, hold well below the gap and above the vibrations, and the polarisability is by Clausius and Mossotti's relation.", "Tensors have x along a and y in the plane of a and b, and a Born tensor is that of the atom at its site's listed position, with a row for each direction of the field.", "The listed frequencies are harmonic, at Γ and transverse, with each degenerate set given once. Stability away from Γ wasn't calculated.", "The remaining notes are on the crystal's structure and ground state.", "r²SCAN can choose the wrong magnetic order, or give one to a crystal that really has none."], "caution": "Some of these results are doubtful; see the notes after them.", "values": {"static_permittivity": 14.0, "electronic_permittivity": 5.79, "ionic_permittivity": 8.17, "refractive_index": 2.41, "principal_refractive_indices": [2.407, 2.407, 2.407], "birefringence": 0.0, "reflectance_below_the_gap": 0.17, "electronic_polarisability_Å3_per_formula_unit": 23.1, "static_permittivity_tensor": [[14.0, 0, 0], [0, 14.0, 0], [0, 0, 14.0]], "electronic_permittivity_tensor": [[5.79, 0, 0], [0, 5.79, 0], [0, 0, 5.79]], "born_charges_e": [{"site": "Lu", "mean": 3.86, "tensor": [[3.86, 0.06, 0.06], [0.06, 3.86, 0.06], [0.06, 0.06, 3.86]]}, {"site": "Fe", "mean": 2.66}, {"site": "S", "mean": -2.59, "tensor": [[-2.59, -0.35, -0.35], [-0.35, -2.59, -0.35], [-0.35, -0.35, -2.59]]}], "infrared_active_frequencies_cm-1": [90, 181, 188, 277], "permittivity_that_each_adds": [0.13, 0.05, 6.08, 1.91], "other_optical_frequencies_cm-1": [51, 87, 140, 166, 211, 212, 214, 249, 259, 303, 325, 347], "highest_polar_longitudinal_frequency_cm-1": 349}, "structure": {"origin_choice": 2, "cell": {"a": 10.797}, "sites": [["Lu", "16c", 0, 0, 0], ["Fe", "8b", 0.375, 0.375, 0.375], ["S", "32e", 0.2474, 0.2474, 0.2474]], "relaxed_in": "r²SCAN", "starting_structure": "a measured one from the Crystallography Open Database"}, "ground_state": {"method": "r²SCAN", "program": "dft", "energy_above_hull_meV_per_atom": 49, "magnetic_order": "antiferromagnetic"}, "notes_on_the_results": {"notes": ["Of the 8.17 that the ions add to the mean permittivity, 6.08 comes from the vibration at 188 cm⁻¹ (kinetic energy 78% S and 21% Lu) and 1.91 from that at 277 cm⁻¹ (86% S). The lowest vibration that adds 0.1 or more is at 90 cm⁻¹ (65% Lu, 25% Fe and 11% S), and adds 0.13. The polar vibrations' mean frequency, weighted by what each adds and taken over inverse squares, is 195 cm⁻¹.", "The lowest optical vibration's kinetic energy is 88% Lu and 12% S, and the highest one's 100% S.", "Where the gap without exact exchange is narrow or closed, as it is here, HSE06's electronic permittivity can be far off.", "Whether it has a gap depends on its magnetic state, since it is a metal in at least one other that was tried.", "The structure's symmetry forbids piezoelectricity.", "For comparison, the crystal was relaxed again and calculated wholly in PBEsol, with a U of 3.5 eV on Fe. Its volume there is 1.6% smaller. Its gap on the k-mesh is then 1.27 eV. That gives a mean electronic permittivity of 7.12 and a static one of 15.2, with the lowest vibration at 46 cm⁻¹. That relaxation, and any run in PBEsol with phonons or Berry phases, count in this record's times, but not in its values.", "The open shell's electrons have several states, with different dipoles. 12 of the 15 moved cells for the Born charges took their starting electrons from the resting crystal, and each one's energy shows that it kept that state.", "With an atom moved, some runs found a state of the electrons up to 4 meV lower in their cell of 28 atoms. So the state of the ground state's own run, which the vibrations and the Born charges are for, isn't this method's lowest, and may be a saddle point. The lower one may have other charges.", "The remaining notes are on the crystal's structure and ground state.", "In its magnetic order, a distortion strains the crystal by up to 0.6% and shifts atoms by up to 0.02 Å, which is averaged out in the structure that is given.", "Without a U, the gap in r²SCAN of a compound with moments on an open d shell can be several times too narrow."]}, "run_times": {"this_property": ["r²SCAN finite-difference Γ-point phonons with their ground state (28 atoms, 72 k-points, spin-polarised): 24 min on 16 vCPUs (Intel Xeon).", "r²SCAN single point with Berry-phase polarisation, 16 runs (28 atoms, 100 k-points, spin-polarised): 55 s to 8.6 min each on 16 vCPUs, summing to 61 min.", "r²SCAN series of single points with Berry-phase polarisation, all started from the first one's electrons, 3 runs (28 atoms, 100 k-points, spin-polarised): from 33 min (3 cells) to 2.0 h (7 cells) on 16 vCPUs (Intel Xeon), summing to 3.3 h.", "HSE06 single point (28 atoms, 18 k-points, spin-polarised): 1.9 min on 16 vCPUs (Intel Xeon).", "HSE06 DFPT permittivity and Born charges with their ground state (28 atoms, 18 k-points, further k-points of its own for the field's response, spin-polarised): 33 min on 32 vCPUs (Intel Xeon).", "PBEsol+U single point, 2 runs (28 atoms, 3×3×3 k-mesh, spin-polarised): 29 to 30 s each on 4 vCPUs (AMD EPYC).", "PBEsol+U single point (28 atoms, 72 k-points, spin-polarised): 18 s on 16 vCPUs (AMD EPYC).", "PBEsol+U search for the lowest filling of the orbitals (28 atoms, 4 k-points, spin-polarised, light settings): 4.4 min on 4 vCPUs (AMD EPYC).", "PBEsol+U relaxation (28 atoms, 3×3×3 k-mesh, spin-polarised, 5 steps): 16 s on 16 vCPUs (AMD EPYC).", "PBEsol+U single point with band energies, 2 runs (28 atoms, 72 k-points, spin-polarised): 23 s (bands at 12 k-points) and 43 s (bands at 43 k-points) on 16 vCPUs (AMD EPYC).", "PBEsol+U DFPT Γ-point phonons, permittivity and Born charges with their ground state (28 atoms, 36 k-points, further k-points of its own for the field's response, spin-polarised): 17 min on 16 vCPUs (Intel Xeon).", "Together these used 99 vCPU-hours."]}}